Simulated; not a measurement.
{"formula": "Cu2Au3Zn", "space_group": "Cmmm", "property": "electric field gradients and quadrupole couplings", "method": {"name": "r²SCAN", "program": "dft", "known_error": "These runs use's own PAW data, which differ from the ground state's."}, "notes": ["The gradients are for atoms at rest. Vzz is the tensor's principal value of largest size. A coupling is the size of eQVzz/h, for the isotope's tabulated quadrupole moment Q (Stone, IAEA, INDC(NDS)-0833, 2021). A site's number counts its element's sites in the structure's order.", "Spin–orbit coupling is left out, which can move the gradients at and beside Au. In our tests it moved some heavy elements' by next to nothing, and Bi's in Bi₂Se₃ by over half."], "caution": "Some of these results are doubtful; see the notes after them.", "values": {"sites": {"Cu1": {"Vzz_1e21_V_per_m2": 0.47, "asymmetry": 0.29, "isotope": "63Cu", "quadrupole_coupling_size_MHz": 2.49, "highest_NQR_line_MHz": 1.26}, "Cu2": {"Vzz_1e21_V_per_m2": -0.94, "asymmetry": 0.53, "isotope": "63Cu", "quadrupole_coupling_size_MHz": 4.99, "highest_NQR_line_MHz": 2.61}, "Cu3": {"Vzz_1e21_V_per_m2": -0.34, "asymmetry": 0.89, "isotope": "63Cu", "quadrupole_coupling_size_MHz": 1.78, "highest_NQR_line_MHz": 1.0}, "Au1": {"Vzz_1e21_V_per_m2": -4.34, "asymmetry": 0.64, "Vzz_axis": "along a", "isotope": "197Au", "quadrupole_coupling_size_MHz": 57.4, "highest_NQR_line_MHz": 30.6}, "Au2": {"Vzz_1e21_V_per_m2": 5.53, "asymmetry": 0.63, "Vzz_axis": "at 69° to its shortest bond (to Cu)", "isotope": "197Au", "quadrupole_coupling_size_MHz": 73.1, "highest_NQR_line_MHz": 38.9}, "Zn": {"Vzz_1e21_V_per_m2": 0.53, "asymmetry": 0.92, "isotope": "67Zn", "quadrupole_coupling_size_MHz": 1.57, "highest_NQR_line_MHz": 0.421}}}, "structure": {"cell": {"a": 4.256, "b": 12.784, "c": 6.55}, "sites": [["Cu", "2a", 0, 0, 0], ["Cu", "2d", 0, 0, 0.5], ["Cu", "4i", 0, 0.3321, 0], ["Au", "4l", 0, 0.5, 0.2432], ["Au", "8n", 0, 0.1666, 0.2485], ["Zn", "4j", 0, 0.3375, 0.5]], "relaxed_in": "r²SCAN", "starting_structure": "a calculated one from the Alexandria database"}, "ground_state": {"method": "r²SCAN", "program": "dft", "energy_above_hull_meV_per_atom": 4, "magnetic_order": "none"}, "notes_on_the_results": {"notes": ["At Au1, a coarser mesh of k-points changes the gradient by 6%.", "By Löwdin's projections in the DFT code, Au1's d orbitals hold 9.77 electrons, and dxy + dx²−y² − (dxz + dyz)/2 − dz² is 0.00, with z along the axis of Vzz; Au2's d orbitals hold 9.78 electrons, and dxy + dx²−y² − (dxz + dyz)/2 − dz² is 0.00, with z along the axis of Vzz. These counts move charge from anions to cations, so they compare only between sites with like neighbours, and to about 0.03 electron. A positive imbalance makes Vzz more positive, but uneven p orbitals, which aren't counted, often outweigh it.", "The gradient at Au1 and Au2 is less sure than the known error says. Those of linear gold(I) were 11 to 38% too small, and those of square-planar gold(III) up to 1.9 mm/s off, most of all where the measured one is near zero.", "At Cu1, Cu2, Cu3 and Zn, a coarser mesh of k-points may change the gradient by up to a quarter, or by 0.04 × 10²¹ V/m² where it is small.", "Where the asymmetry is near 1, Vzz's sign and axis say little."]}, "run_times": {"this_property": ["r²SCAN single point with electric field gradients (12 atoms, 1,050 k-points): 76 s on 4 vCPUs (Intel Xeon).", "r²SCAN single point with electric field gradients on a coarser k-mesh as a check (12 atoms, 480 k-points): 37 s on 4 vCPUs (Intel Xeon).", "r²SCAN single point (12 atoms, 480 k-points): 65 s on 4 vCPUs (AMD EPYC).", "Together these used 12 vCPU-minutes."]}}